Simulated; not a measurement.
{"material": "Fm-3m Ir₂P(110) on Fm-3m Co₂FeAl(110)", "family": "joints between two conductors", "design": {"substrate": "Co2FeAl", "film": "Ir2P", "fit": 1}, "method": "One abrupt interface between two stoichiometric slabs in vacuum, at 0 K, with the film strained to the substrate. Indices are on the axes of each space group's standard setting. Each crystal was relaxed beforehand in r²SCAN+rVV10 in VASP. The learned potential PET-MAD ranked its faces and endings, and with D3 chose the arrangement, and but for magnetic metals and some other magnets set the film's thinning and inner displacements and each slab's far face, which DFT holds as they are. r²SCAN+rVV10 in our DFT code (PAW, 480 eV, dipole correction) relaxed up to 6 Å on each side of the interface, and the same atoms of each slab alone, for up to three pairs of endings. The values are those of the pair with the highest work of separation less the cost of its two cuts, which is the potential's less what the bare slabs gain in DFT.", "check_against_measurements": {"summary": "The works were compared with published values for 30 pairs. The 6 pairs of solid elements, whose values rest on estimated surface energies, were 0.27 J/m² off (root mean square), but the 24 of a metal on a carbide, nitride or boride, mostly measured as liquid drops and then raised by 28% (the median by which the solid metals' calculated surface energies exceed their liquids' measured surface tensions), were 1.3 J/m² too high on average, and their differences hardly beat predicting none (1.15 against 1.26 J/m²). The work functions of 41 faces, nearly all of elements, were 0.31 eV off, and 0.11 eV too low on average. Works between other compounds, and the distance, are unchecked. About a fifth of the library was added after this comparison: most of its magnets, ordered alloys and semimetals, every crystal of over 24 atoms, and those with Pr, Nd or a noble gas.", "properties": {"work of separation": {"bar": "missed, with an error in a change of 1.18 J/m², against a bar of 0.45 and 1.44 for predicting no change", "least_change_taken_as_resolved": "1.45 J/m²"}, "contact potential": {"bar": "missed, with an error in a change of 0.41 eV, against a bar of 0.30 and 0.82 for predicting no change", "least_change_taken_as_resolved": "0.45 eV"}}}, "warnings": ["Nothing tests how far the two crystals would react in time, or whether this interface could be grown. Other faces, endings or oxygen contents can give very different values."], "substrate": {"formula": "Co2FeAl", "space_group": "Fm-3m", "lattice_lengths_A": [5.644, 5.644, 5.644], "face": "(110)", "cells_in_the_ending": 1, "outer_planes_before_relaxing": "Co₂FeAl, Co₂FeAl at 2.0 Å", "on_the_relaxed_bare_face": "each element's outermost atom lies at a depth of 0.0 Å for Al, 0.1 Å for Co and 0.1 Å for Fe", "bare_work_function_eV": 4.85}, "film": {"formula": "Ir2P", "space_group": "Fm-3m", "lattice_lengths_A": [5.531, 5.531, 5.531], "face": "(110)", "cells_in_the_ending": 1, "outer_planes_before_relaxing": "Ir₂P, Ir₂P at 2.0 Å", "on_the_relaxed_bare_face": "each element's outermost atom lies at a depth of 0.0 Å for P and 0.1 Å for Ir", "note": "The lattice lengths are the unstrained crystal's, and the bare levels the strained film's.", "bare_work_function_eV": 5.15}, "fit": "1 cell of Ir₂P(110) on 1 of Co₂FeAl(110), with [1-10] along [1-10], in 22.5 Å² and 42 atoms; the film is strained by +2.0% and +2.0% in the plane and −1.9% along its normal", "values": {"work_of_separation_J_per_m2": 4.93, "shortest_distance_across_A": 2.36, "contact_potential_eV": 0.3}, "standard_errors": {}, "definitions": {"work_of_separation_J_per_m2": "The energy to part the interface into two relaxed slabs, with the film still strained.", "shortest_distance_across_A": "The shortest distance between an atom of the substrate and one of the film.", "contact_potential_eV": "The film's work function less the substrate's, on the bare faces that join."}, "search": ["the learned potential PET-MAD, with D3's dispersion, relaxed 32 placings, and has a work of separation of 4.75 J/m² for this one", "Co₂FeAl ends, before relaxing and in one cell of its face, in Co₂FeAl, Co₂FeAl at 2.0 Å", "Ir₂P ends, before relaxing and in one cell of its face, in Ir₂P, Ir₂P at 2.0 Å", "the potential has no spin, and was given Ni in place of Co and Cr in place of Fe", "in the search, ferromagnetic Co₂FeAl kept its bulk's structure throughout"], "other_endings": [], "bonding": "shortest distance across 2.36 Å (P–Co, the film's atom first); contacts within 1.17 times their covalent radii and 0.7 Å of both atoms' shortest: P–Co 8.9 per nm² at 2.36 Å, Ir–Al 8.9 per nm² at 2.48 Å, Ir–Fe 8.9 per nm² at 2.57 Å, Ir–Co 17.8 per nm² at 2.78–2.79 Å", "structure": {"cell_A": [[3.991, 0.0, 0.0], [0.0, 5.644, 0.0], [0.0, 0.0, 34.56]], "symbols": "Co Co Fe Al Co Co Fe Al Co Co Fe Al Co Co Fe Al Co Co Fe Al Co Co Fe Al Ir Ir P Ir Ir P Ir Ir P Ir Ir P Ir Ir P Ir Ir P", "substrate_atoms": 24, "positions_from_the_learned_potential_A": [[0.0, 4.23, 6.52], [0.0, 1.41, 6.52], [2.0, 2.82, 6.52], [2.0, 0.0, 6.52], [2.0, 1.41, 8.51], [2.0, 4.23, 8.51], [0.0, 0.0, 8.51], [0.0, 2.82, 8.51], [0.0, 4.23, 10.51], [0.0, 1.41, 10.51], [2.0, 2.82, 10.51], [2.0, 0.0, 10.51], [2.0, 1.41, 12.5], [2.0, 4.23, 12.5], [0.0, 0.0, 12.5], [0.0, 2.82, 12.5], [0.0, 4.23, 14.5], [0.0, 1.41, 14.5], [2.0, 2.82, 14.5], [2.0, 0.0, 14.5], [2.0, 1.41, 16.49], [2.0, 4.23, 16.49], [0.0, 0.0, 16.49], [0.0, 2.82, 16.49], [2.0, 1.4, 28.03], [2.0, 4.24, 28.02], [0.01, 2.83, 28.04], [0.01, 4.24, 26.15], [0.01, 1.41, 26.15], [2.0, 0.0, 26.19], [2.0, 1.42, 24.26], [2.0, 4.23, 24.26], [0.01, 2.82, 24.24], [0.01, 4.25, 22.34], [0.01, 1.4, 22.34], [2.0, 0.0, 22.34], [2.01, 1.41, 20.4], [2.01, 4.23, 20.4], [0.01, 2.82, 20.49], [0.01, 4.24, 18.51], [0.01, 1.4, 18.52], [2.0, 5.64, 18.45]], "relaxed_positions_A": [[0.0, 4.23, 6.52], [0.0, 1.41, 6.52], [2.0, 2.82, 6.52], [2.0, 0.0, 6.52], [2.0, 1.41, 8.51], [2.0, 4.23, 8.51], [0.0, 0.0, 8.51], [0.0, 2.82, 8.51], [0.0, 4.23, 10.51], [0.0, 1.41, 10.51], [2.0, 2.82, 10.51], [2.0, 0.0, 10.51], [2.0, 1.41, 12.52], [2.0, 4.23, 12.52], [0.0, -0.0, 12.5], [0.0, 2.82, 12.49], [0.0, 4.22, 14.49], [0.0, 1.43, 14.49], [2.0, 2.82, 14.54], [2.0, -0.0, 14.51], [2.0, 1.37, 16.57], [2.0, 4.28, 16.57], [0.0, 0.0, 16.36], [0.0, 2.82, 16.5], [2.0, 1.4, 28.06], [2.0, 4.24, 28.06], [0.01, 2.83, 28.08], [0.0, 4.24, 26.18], [0.0, 1.41, 26.19], [2.0, 0.0, 26.23], [2.0, 1.42, 24.29], [2.0, 4.23, 24.29], [0.0, 2.82, 24.28], [0.0, 4.24, 22.37], [0.0, 1.41, 22.37], [2.0, 0.0, 22.36], [2.0, 1.42, 20.44], [2.0, 4.22, 20.44], [0.0, 2.82, 20.46], [0.0, 4.26, 18.52], [0.0, 1.39, 18.52], [2.0, 5.64, 18.49]], "largest_force_eV_per_A": 0.07}, "run_times": ["structure search with the learned potential PET-MAD and D3 (42 atoms): 92 s on 16 vCPUs (Intel Xeon).", "r²SCAN+rVV10 relaxation of a slab in our DFT code, 3 runs (18 to 42 atoms): 58 to 391 s each on 16 vCPUs (AMD EPYC, Intel Xeon).", "r²SCAN+rVV10 single point of a slab in our DFT code, 3 runs (18 to 42 atoms): 22 to 585 s each on 16 vCPUs (AMD EPYC, Intel Xeon)."]}